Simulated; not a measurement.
{"property": "migration barrier of a dopant or an impurity", "host": "GaN", "host_structure": "wurtzite", "guest": "Li", "defect": "interstitial Li", "charge": 1, "unpaired_electrons": 0, "choice_of_charge": "Only this charge was tried. It needn't be the stable one at a given Fermi level.", "definition": "The highest point of the lowest path that was found on which the guest can travel without end in at least one direction, counted from the defect's lowest form (a form is a relaxed local minimum), at a fixed charge and spin. As for diffusion in equilibrium, the path needn't pass through that form, though a guest that starts there has to get out of it first. The guest may take a host atom's site while that atom stays beside it (within 3.3 Å for the lowest form, unless the path has a lower one, and about 4.7 Å on the way, or 0.3 Å more in the larger cell). It leaves out the energy to form the defect, and any trapping at others.", "method": "Plane-wave PAW DFT in our DFT code, on the host's r²SCAN lattice, with the supercell fixed and all atoms free. Forms were relaxed from many starts and joined by climbing-image elastic bands, in r²SCAN at 420 eV, in 96 sites with one mean-value k-point. The search then went on from its low forms and hops in 300 sites with one mean-value k-point. In all it took 46 relaxations and 19 bands in r²SCAN. r²SCAN's barrier is from single points on the deciding structures, at 520 eV with 2×2×2 k-points. HSE06's adds to each of those the change from r²SCAN to HSE06 in the 96-site cell, where both relaxed the forms and the bands. HSE06 had no search of its own. The barrier has no spin polarisation. Single points at 420 eV, with the searches' k-points, then tested the lowest form and the highest saddle against r²SCAN's triplet and, if that lay under 2.5 eV above, against a start with opposite spins. Warnings about magnetism can come from those. A charged cell has a uniform background, and no correction, which would nearly cancel in a barrier. There is no zero-point, thermal, spin–orbit or added dispersion term.", "known_errors": "Against measured barriers of interstitials, r²SCAN missed 13 in covalent semiconductors, mostly silicon, by 0.11 eV on average (at worst 0.75 too low); 5 of H, Li and He in TiO₂, SnO₂ and In₂O₃ by 0.42 eV on average (at worst 1.15 too low); and 10 loosely measured ones, most in nitrides, by 0.43 eV on average (at worst 1.15 too low). HSE06 did about as well. None was of a halogen or in HfO₂, ZrO₂ or Al₂O₃, and a measured barrier can include trapping or be along a harder direction. The search can miss a lower form or path. A second one, with other random starts and twice the effort, moved 3 of 97 barriers by over 0.1 eV. VASP, on the same structures, came within 0.02 eV of 18 r²SCAN barriers of closed-shell defects in hosts with a gap, on average, and 0.11 at worst.", "migration_barrier_eV": {"r2SCAN": 1.18, "HSE06": 1.18}, "r2SCAN_barrier_is_for_travel": "along [0 0 1]", "directions": {"about": "These are r²SCAN's as relaxed, and those by extent count from form A. Directions and planes are in the conventional cell, and stand for their equivalents, which together may span more dimensions than one path does. All but the lowest had a lighter search, and so are upper bounds.", "r2SCAN_barriers_by_extent_of_travel_eV": {"along [0 0 1]": 1.18, "in all three dimensions": 1.36}}, "path": {"about": "Structures and energies here are r²SCAN's as relaxed, before the final single points, and energies count from form A. A letter stands for all of a form's copies by symmetry, and a hop may be taken either way. Up to five of the lowest forms are listed, with those on the path. Other atoms than those named may lie well off their sites.", "forms": {"A": {"r2SCAN_energy_eV": 0.0, "is": "Li between the sites. Nearest to the guest are 3 N at 1.94 Å and 6 Ga at 2.32 to 2.40 Å."}, "B": {"r2SCAN_energy_eV": 1.28, "is": "Li between the sites. Nearest to the guest are 1 N at 1.73 Å, 1 Ga at 1.93 Å and 3 N at 1.99 Å."}}, "hops": [{"hop": 1, "between": ["A", "A"], "largest_moves": "Li by 2.6 Å", "r2SCAN_energies_along_it_eV": [0.0, 0.56, 1.18, 0.86, 0.23, 0.0], "is_the_highest": true}], "a_sequence_of_hops_that_repeats": [1], "at_the_highest_saddle": "Nearest to the guest are 3 N at 1.87 Å and 3 Ga at 2.08 Å."}, "r2SCAN_as_relaxed_by_sites_in_the_supercell_eV": {"96": 1.17, "300": 1.18, "96, for the larger cell's form and saddle": 1.18}, "structures": {"about": "The cells are the host's r²SCAN ones. The atoms are those within 4.5 Å of the guest, in Å from it, as r²SCAN relaxed them. The saddle needn't lie beside the lowest form.", "space_group": "P6_3mc (186)", "conventional_cell_ang": [[3.183, 0.0, 0.0], [-1.591, 2.757, 0.0], [0.0, 0.0, 5.183]], "supercell_ang": [[0.0, 0.0, 15.55], [15.915, 0.0, 0.0], [-7.957, 13.783, 0.0]], "lowest_form": ["Li 0.00 0.00 0.00", "N 0.00 1.80 0.72", "N -1.56 -0.90 0.72", "N 1.56 -0.90 0.72", "Ga 0.00 1.93 -1.29", "Ga -1.67 -0.97 -1.29", "Ga 1.68 -0.97 -1.29", "Ga -1.66 0.96 1.44", "Ga 0.00 -1.91 1.44", "Ga 1.66 0.96 1.44", "N -1.58 0.91 -1.83", "N 1.58 0.91 -1.83", "N 0.00 -1.82 -1.83", "N -3.20 1.85 0.74", "N 0.00 -3.70 0.74", "N 3.20 1.85 0.74", "N -1.60 0.92 3.36", "N 0.00 -1.84 3.36", "N 1.60 0.92 3.36", "Ga -3.19 1.84 -1.21", "Ga 3.19 1.84 -1.21", "Ga 0.00 -3.68 -1.21", "Ga -3.18 -1.84 1.38", "Ga 0.00 3.67 1.38", "Ga 3.18 -1.84 1.38", "N 0.00 3.73 -1.87", "N -3.23 -1.86 -1.87", "N 3.23 -1.86 -1.87", "Ga -1.59 0.92 -3.81", "Ga 1.59 0.92 -3.81", "Ga 0.00 -1.84 -3.81", "Ga -1.60 -0.92 3.99", "Ga 0.00 1.84 3.99", "Ga 1.60 -0.92 3.99"], "highest_saddle": ["Li 0.00 0.00 0.00", "N 0.00 1.81 -0.49", "N 1.57 -0.90 -0.49", "N -1.57 -0.90 -0.49", "Ga 1.80 1.04 0.15", "Ga -1.80 1.04 0.15", "Ga 0.00 -2.07 0.15", "N 1.60 0.92 2.07", "N -1.60 0.92 2.07", "N 0.00 -1.85 2.07", "Ga 0.00 1.84 -2.47", "Ga 1.59 -0.92 -2.47", "Ga -1.60 -0.92 -2.47", "Ga 0.00 1.85 2.71", "Ga 1.60 -0.93 2.71", "Ga -1.60 -0.93 2.71", "N 1.60 0.92 -3.10", "N -1.60 0.92 -3.10", "N 0.00 -1.84 -3.10", "Ga 0.00 3.68 0.12", "Ga 3.19 -1.84 0.12", "Ga -3.19 -1.84 0.12", "N 3.28 1.89 -0.55", "N -3.28 1.89 -0.55", "N 0.00 -3.79 -0.55", "N 0.00 3.68 2.07", "N 3.19 -1.84 2.07", "N -3.19 -1.84 2.07", "Ga 3.20 1.85 -2.51", "Ga -3.20 1.85 -2.51", "Ga 0.00 -3.70 -2.51"]}, "warnings_in_any_run_including_those_set_aside": {"cutoff_below_recommended": "The cutoff of 420 eV is below the recommended 500 eV.", "lost_moment": "An atom or the cell lost its initial magnetic moment."}, "run_times": ["a first look at one charge, with several r²SCAN relaxations side by side, in our DFT code (97 atoms): 175 s on 16 vCPUs (AMD EPYC).", "a stretch of the search, which is many r²SCAN relaxations and elastic bands, in our DFT code, 2 runs (97 to 301 atoms): 1,789 to 2,387 s each on 16 vCPUs (AMD EPYC).", "r²SCAN single point, in our DFT code, 2 runs (97 atoms): 18 to 22 s each on 16 vCPUs (AMD EPYC).", "r²SCAN single point, at the higher cutoff and on the finer mesh, in our DFT code, 3 runs (301 atoms): 360 to 426 s each on 16 vCPUs (AMD EPYC).", "relaxations in r²SCAN and then in HSE06, in our DFT code (97 atoms): 84 s on 16 vCPUs (AMD EPYC).", "elastic bands in r²SCAN and then in HSE06, with their ends' relaxations, in our DFT code, 2 runs (97 atoms): 304 to 305 s each on 16 vCPUs (AMD EPYC).", "HSE06 single point, in our DFT code (97 atoms): 95 s on 16 vCPUs (AMD EPYC).", "r²SCAN single points that test a closed shell against spin-polarised states, in our DFT code, 3 runs (97 to 301 atoms): 56 to 557 s each on 16 vCPUs (AMD EPYC)."]}